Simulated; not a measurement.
{"formula": "Ag2Cu2TiS4", "space_group": "I-42m", "property": "refractive index and optical absorption", "method": {"name": "r²SCAN by independent particles, moved to HSE06's gap, without excitons, local fields, phonons or spin–orbit coupling", "program": "dft", "known_error": "In our tests on 54 crystals with direct gaps over 1.2 eV, it missed the refractive index measured below the gap by 3% on average, while Abbe numbers were about a quarter too high, and absorption near the edge was often only half the measured."}, "notes": ["The onsets share the error of HSE06's gap. In our tests on nine compounds of Cu with an early transition metal, HSE06 was usually too wide, by 0.3 eV on average, and in two such oxides of Ag it was within 0.25.", "Coordinates of k are in the reciprocal axes of the conventional cell.", "The remaining notes are on the crystal's structure and ground state.", "r²SCAN puts Cu's and Ag's filled d levels too high, so such a compound's gap is typically 0.6 to 1.1 eV too narrow, and can close."], "caution": "Some of these results are doubtful; see the notes after them.", "structure": {"cell": {"a": 5.528, "c": 11.691}, "sites": [["Ag", "4e", 0, 0, 0.2545], ["Cu", "4c", 0, 0.5, 0], ["Ti", "2a", 0, 0, 0], ["S", "8i", 0.2453, 0.2453, 0.107]], "relaxed_in": "r²SCAN", "starting_structure": "a calculated one, made by putting other elements into a structure from the Materials Project or the Crystallography Open Database and relaxing it with the learned potential PET-OMat"}, "values": {"refractive_index_at_long_wavelengths": 2.64, "electronic_permittivity": 6.99, "refractive_index_at_589_nm": 2.93, "refractive_index_at_589_nm_by_polarisation": {"across c": 2.96, "along c": 2.86}, "birefringence_at_long_wavelengths": 0.072, "birefringence_at_589_nm": 0.106, "abbe_number": null, "onset_of_direct_absorption_at_1_per_μm_eV": 2.78, "onset_above_band_gap_eV": 0.29, "onset_of_direct_absorption_at_10_per_μm_eV": 2.94, "direct_absorption_at_589_nm_per_μm": 0, "efficiency_of_an_ideal_solar_cell_0.5_μm_thick_by_direct_absorption_percent": 6.3}, "ground_state": {"method": "r²SCAN", "program": "dft", "energy_above_hull_meV_per_atom": 0, "magnetic_order": "none"}, "notes_on_the_results": {"notes": ["Every transition is moved up by 0.83 eV, which makes the least direct gap 2.77 eV, as in HSE06. The band gap in HSE06 is 2.49 eV, and without phonons nothing is absorbed between the two.", "The transition across r²SCAN's least direct gap, at the zone-boundary point k = (0.5, 0.5, 0), is weak: its Kane energy 2|p|²/m is 0.27 eV, as a mean over polarisations (0.41 across c and 0.00 along c). The first transition at that point whose mean Kane energy is 1 eV or more lies 2.08 eV higher.", "Some polarisation reaches 1 per μm at 2.77 eV, and at 2.89 eV all of them do, a spread of 0.12 eV. By axis, it is first reached at 2.77 eV across c and 2.89 eV along c.", "Up to 10 eV, the mean ε₂, smoothed, has peaks of 9.9 at 3.6 eV, 9.0 at 4.2 eV and 6.8 at 7.7 eV.", "The mean index rises by 0.3335 from 656 to 486 nm, for an Abbe number of 5.8, which doesn't count, since with phonons the crystal would absorb some of that light across its indirect gap.", "Sunlight (AM1.5G) offers 6.3 mA/cm² above the band gap of 2.49 eV, of which a film 500 nm thick on a mirror, with no reflection at its front, absorbs 3.2 by direct transitions. With only the radiative loss of a perfect absorber with that gap, a film's efficiency would be 6.3%."]}, "run_times": {"this_property": ["HSE06 single point with band energies (9 atoms, 75 k-points, bands at 7 k-points): 45 s on 16 vCPUs (AMD EPYC).", "r²SCAN single point with independent-particle optics, 2 runs (9 atoms, 5×5×5 k-mesh): 21 s (1 k-point for the optics, 20 empty bands) and 2.4 min (40 empty bands) on 4 vCPUs (AMD EPYC).", "Together these used 23 vCPU-minutes."]}}